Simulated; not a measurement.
{"formula": "C14H14Cl2CuN2", "space_group": "P-1", "property": "electric field gradients and quadrupole couplings", "method": {"name": "r²SCAN+rVV10", "program": "dft", "known_error": "In our tests on 74 crystals, none a known magnet or with a U, 83 quadrupole couplings lay typically 10% from the measured ones, but small ones can be far off, and in four salts with nearly degenerate d orbitals Fe's Mössbauer splittings were mostly 1.6 to 3 times too large."}, "notes": ["The gradients are for atoms at rest. Vzz is the tensor's principal value of largest size. A coupling is the size of eQVzz/h, for the isotope's tabulated quadrupole moment Q (Stone, IAEA, INDC(NDS)-0833, 2021). A site's number counts its element's sites in the structure's order.", "The gradients are those of the magnetic state, whose order, uneven filling of the orbitals or slight distortion can give a site a gradient or an asymmetry that the structure's symmetry forbids. Where it makes a site's atoms differ, the largest is given. An NQR line leaves out the hyperfine field of that order, which would split it.", "Our tests had no ²H, and no ¹⁴N in a molecule. Where water or a CH₃, NH₃ or NH₄ group turns, a measured coupling is an average, and can be far smaller.", "The remaining notes are on the crystal's structure and ground state.", "r²SCAN binds monovalent Cu in halides too weakly against divalent Cu and the metal, by 0.3 to 0.5 eV for each Cu atom in our tests against measurement. So it makes the real CuCl, CuBr and CuI unstable, and halides with less Cu too stable.", "Without a U, the gap in r²SCAN+rVV10 of a compound with moments on an open d shell can be several times too narrow.", "r²SCAN+rVV10 can choose the wrong magnetic order, or give one to a crystal that really has none."], "caution": "Some of these results are doubtful; see the notes after them.", "values": {"sites": {"N1": {"Vzz_1e21_V_per_m2": -5.46, "asymmetry": 0.14, "isotope": "14N", "quadrupole_coupling_size_MHz": 2.7, "highest_NQR_line_MHz": 2.12}, "N2": {"Vzz_1e21_V_per_m2": -5.16, "asymmetry": 0.02, "isotope": "14N", "quadrupole_coupling_size_MHz": 2.55, "highest_NQR_line_MHz": 1.93}, "H1": {"Vzz_1e21_V_per_m2": 2.82, "asymmetry": 0.03, "isotope": "2H", "quadrupole_coupling_size_MHz": 0.195, "highest_NQR_line_MHz": 0.148}, "H2": {"Vzz_1e21_V_per_m2": 2.88, "asymmetry": 0.06, "isotope": "2H", "quadrupole_coupling_size_MHz": 0.199, "highest_NQR_line_MHz": 0.152}, "H3": {"Vzz_1e21_V_per_m2": 2.78, "asymmetry": 0.05, "isotope": "2H", "quadrupole_coupling_size_MHz": 0.192, "highest_NQR_line_MHz": 0.146}, "H4": {"Vzz_1e21_V_per_m2": 2.82, "asymmetry": 0.03, "isotope": "2H", "quadrupole_coupling_size_MHz": 0.195, "highest_NQR_line_MHz": 0.148}, "H5": {"Vzz_1e21_V_per_m2": 2.59, "asymmetry": 0.07, "isotope": "2H", "quadrupole_coupling_size_MHz": 0.179, "highest_NQR_line_MHz": 0.137}, "H6": {"Vzz_1e21_V_per_m2": 2.87, "asymmetry": 0.08, "isotope": "2H", "quadrupole_coupling_size_MHz": 0.198, "highest_NQR_line_MHz": 0.153}, "H7": {"Vzz_1e21_V_per_m2": 2.79, "asymmetry": 0.09, "isotope": "2H", "quadrupole_coupling_size_MHz": 0.193, "highest_NQR_line_MHz": 0.149}, "H8": {"Vzz_1e21_V_per_m2": 2.79, "asymmetry": 0.04, "isotope": "2H", "quadrupole_coupling_size_MHz": 0.193, "highest_NQR_line_MHz": 0.147}, "H9": {"Vzz_1e21_V_per_m2": 2.72, "asymmetry": 0.03, "isotope": "2H", "quadrupole_coupling_size_MHz": 0.188, "highest_NQR_line_MHz": 0.142}, "H10": {"Vzz_1e21_V_per_m2": 2.71, "asymmetry": 0.03, "isotope": "2H", "quadrupole_coupling_size_MHz": 0.188, "highest_NQR_line_MHz": 0.142}, "H11": {"Vzz_1e21_V_per_m2": 2.71, "asymmetry": 0.06, "isotope": "2H", "quadrupole_coupling_size_MHz": 0.188, "highest_NQR_line_MHz": 0.143}, "H12": {"Vzz_1e21_V_per_m2": 2.79, "asymmetry": 0.04, "isotope": "2H", "quadrupole_coupling_size_MHz": 0.193, "highest_NQR_line_MHz": 0.147}, "H13": {"Vzz_1e21_V_per_m2": 2.72, "asymmetry": 0.03, "isotope": "2H", "quadrupole_coupling_size_MHz": 0.188, "highest_NQR_line_MHz": 0.142}, "H14": {"Vzz_1e21_V_per_m2": 2.74, "asymmetry": 0.04, "isotope": "2H", "quadrupole_coupling_size_MHz": 0.189, "highest_NQR_line_MHz": 0.144}, "Cu": {"Vzz_1e21_V_per_m2": -9.28, "asymmetry": 0.03, "Vzz_axis": "at 86° to its shortest bond (to N)", "isotope": "63Cu", "quadrupole_coupling_size_MHz": 49.4, "highest_NQR_line_MHz": 24.7}, "C1": {"Vzz_1e21_V_per_m2": 2.52, "asymmetry": 0.25}, "C2": {"Vzz_1e21_V_per_m2": -2.71, "asymmetry": 0.18}, "C3": {"Vzz_1e21_V_per_m2": -2.36, "asymmetry": 0.82}, "C4": {"Vzz_1e21_V_per_m2": 3.29, "asymmetry": 0.18}, "C5": {"Vzz_1e21_V_per_m2": 3.5, "asymmetry": 0.5}, "C6": {"Vzz_1e21_V_per_m2": 4.27, "asymmetry": 0.09}, "C7": {"Vzz_1e21_V_per_m2": 2.78, "asymmetry": 0.23}, "C8": {"Vzz_1e21_V_per_m2": 2.96, "asymmetry": 0.26}, "C9": {"Vzz_1e21_V_per_m2": 2.5, "asymmetry": 0.2}, "C10": {"Vzz_1e21_V_per_m2": 3.47, "asymmetry": 0.18}, "C11": {"Vzz_1e21_V_per_m2": 0.67, "asymmetry": 0.35}, "C12": {"Vzz_1e21_V_per_m2": 3.04, "asymmetry": 0.18}, "C13": {"Vzz_1e21_V_per_m2": 3.73, "asymmetry": 0.85}, "C14": {"Vzz_1e21_V_per_m2": 0.82, "asymmetry": 0.66}, "Cl1": {"Vzz_1e21_V_per_m2": 13.6, "asymmetry": 0.31, "isotope": "35Cl", "quadrupole_coupling_size_MHz": 26.9, "highest_NQR_line_MHz": 13.7}, "Cl2": {"Vzz_1e21_V_per_m2": 13.0, "asymmetry": 0.25, "isotope": "35Cl", "quadrupole_coupling_size_MHz": 25.7, "highest_NQR_line_MHz": 13.0}}}, "structure": {"cell": {"a": 8.077, "b": 9.547, "c": 9.757, "alpha": 66.47, "beta": 88.61, "gamma": 81.31}, "sites": [["N", "2i", 0.0369, 0.2935, 0.2651], ["N", "2i", 0.201, 0.0125, 0.3553], ["H", "2i", -0.0068, 0.6603, 0.3988], ["H", "2i", 0.0747, 0.8021, 0.0179], ["H", "2i", 0.1791, 0.0773, 0.6791], ["H", "2i", 0.159, -0.0016, 0.0538], ["H", "2i", 0.1829, 0.7875, 0.7577], ["H", "2i", 0.1996, 0.5264, 0.134], ["H", "2i", 0.2887, 0.59, 0.7268], ["H", "2i", 0.3023, 0.6326, 0.4469], ["H", "2i", 0.307, 0.0279, 0.9115], ["H", "2i", 0.3543, 0.0529, 0.0736], ["H", "2i", 0.4256, 0.8654, 0.4203], ["H", "2i", 0.4849, 0.2178, 0.7892], ["H", "2i", 0.4751, 0.7499, 0.05], ["H", "2i", 0.4778, 0.5973, 0.2304], ["Cu", "2i", 0.2769, 0.2065, 0.3334], ["C", "2i", 0.0052, 0.2844, 0.9268], ["C", "2i", 0.0362, 0.5503, 0.7913], ["C", "2i", 0.0344, 0.0299, 0.3263], ["C", "2i", 0.0447, 0.0948, 0.6585], ["C", "2i", 0.0504, 0.8127, 0.7249], ["C", "2i", 0.0519, 0.7595, 0.3854], ["C", "2i", 0.0663, 0.5613, 0.1386], ["C", "2i", 0.1768, 0.2373, 0.9228], ["C", "2i", 0.2082, 0.5046, 0.784], ["C", "2i", 0.2227, 0.7436, 0.4136], ["C", "2i", 0.2521, 0.0703, 0.9942], ["C", "2i", 0.2795, 0.3499, 0.8486], ["C", "2i", 0.293, 0.8733, 0.3984], ["C", "2i", 0.4633, 0.3034, 0.8384], ["Cl", "2i", 0.3249, 0.3563, 0.4467], ["Cl", "2i", 0.4652, 0.8547, 0.7311]], "relaxed_in": "r²SCAN+rVV10", "starting_structure": "a measured one from the Crystallography Open Database"}, "ground_state": {"method": "r²SCAN+rVV10", "program": "dft", "energy_above_hull_meV_per_atom": 206, "magnetic_order": "antiferromagnetic"}, "notes_on_the_results": {"notes": ["By Löwdin's projections, Cu's d orbitals hold 9.37 electrons, and dxy + dx²−y² − (dxz + dyz)/2 − dz² is −0.49, with z along the axis of Vzz. These counts move charge from anions to cations, so they compare only between sites with like neighbours, and to about 0.03 electron. A positive imbalance makes Vzz more positive, but uneven p orbitals, which aren't counted, often outweigh it.", "Where the asymmetry is near 1, Vzz's sign and axis say little."]}, "run_times": {"this_property": ["r²SCAN+rVV10 single point with electric field gradients (132 atoms, 32 k-points, spin-polarised): 4.9 min on 16 vCPUs (Intel Xeon).", "r²SCAN+rVV10 single point (132 atoms, 32 k-points, spin-polarised): 3.3 min on 16 vCPUs (AMD EPYC).", "Together these used 2.2 vCPU-hours."]}}